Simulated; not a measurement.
{"material": "amorphous Sn₇₁Ge₁₅Ga₁₄ oxide", "family": "amorphous oxide semiconductors", "design": {"base": "Sn", "second": "Ge", "second_percent": 15, "third": "Ga", "third_percent": 14, "fourth": null, "fourth_percent": 0}, "nominal_atomic_percent": {"Ga": 4.78, "Ge": 5.12, "O": 65.87, "Sn": 24.23}, "method": "One cell of this glass, which learned potentials quenched from the melt and DFT then relaxed. One cell's values scatter about the glass's. Springs kept the hot anions from pairing. So fast a quench leaves more disorder than a real glass has, and the composition may really crystallise or unmix. VASP then calculated the cells in r²SCAN+rVV10 at one k-point, without spin. A cell counts as relaxed if no force is over 0.15 eV/Å. A learned potential proposes how the ions follow a strain or a field, and directions in which it slides are pinned. That can leave one cell's modulus a fifth too high. The moduli are Voigt's averages, an upper bound. Neighbours are counted within 1.32 times the cation's usual distance to its three nearest anions, and their means are over the cations. The mean bond length averages each kind of bond's median. The formation energy is from the elements' crystals and molecules, whose runs had their own cutoff and k-meshes, with no correction. The electrons' responses are plain r²SCAN's. ε∞ is from our DFT code, by perturbation theory on a 3×3×3 mesh, with the cells as VASP had relaxed them. The ions' part of κ is VASP's, with Born charges from a finite field at one k-point. The spectrum is VASP's, of independent electrons on a 3×3×3 mesh, with the empty bands raised by HSE06's shift. Tauc's line is fitted where α is 30,000 to 200,000 per cm, and no gap is given where it ends well below the cells' lowest transitions. The index is at 633 nm, from our DFT code's ε∞, with that spectrum's dispersion.", "check_against_measurements": {"summary": "Against measurements on dense films and bulk glasses of oxides and oxynitrides, this method's mean error, and its root-mean-square error in a change, were: density 1% low and 5% (45 cases); Young's modulus 18% low and 21% (29 cases); index 1% high and 3% (34 cases); dielectric constant κ 3% low and 37% (76 cases); Tauc gap 13% low and 23% (31 cases, and 1 with no value). Over amorphous materials of all sorts, they were 1% high and 2% for 50 bond lengths, and 1% high and 13% for 53 coordination numbers. No formation energy or thermal conductivity was compared. Those cases had ε∞ from VASP's finite field at one k-point, so the index and κ with our DFT code's ε∞ haven't been compared with measurements.", "properties": {"density": {"bar": "met", "least_change_taken_as_resolved": "12%"}, "Young's modulus": {"bar": "missed, with an error in a change of 21% (23% among films), against a bar of 11% and 64% for predicting no change", "least_change_taken_as_resolved": "26%"}, "refractive index": {"bar": "missed, with an error in a change of 4.1% among films, against a bar of 3.5% and 19% for predicting no change", "least_change_taken_as_resolved": "7%"}, "dielectric constant κ": {"bar": "missed, with an error in a change of 37% (45% among films), against a bar of 15% and 90% for predicting no change", "least_change_taken_as_resolved": "57%"}, "mean bond length": {"bar": "missed, with an error in a change of 2.7% among films, against a bar of 2% and 22% for predicting no change", "least_change_taken_as_resolved": "4%"}, "mean coordination number": {"bar": "missed, with an error in a change of 13% (15% among films), against a bar of 10% and 69% for predicting no change", "least_change_taken_as_resolved": "17%"}}}, "atoms_in_the_cell": {"Ga": 6, "Ge": 5, "O": 67, "Sn": 24}, "density_g_per_cm3": 6.14, "youngs_modulus_gpa": 125.205, "mean_coordination": 5.629, "mean_bond_length_angstrom": 2.023, "formation_energy_ev_per_atom": -1.767, "static_dielectric_constant": 13.973, "refractive_index": 2.074, "bulk_modulus_gpa": 87.444, "shear_modulus_gpa": 49.631, "electronic_dielectric_constant": 4.115, "hse06_gap_between_levels_at_gamma_ev": 2.509, "failures": [], "structure_from_the_learned_potential": {"cubic_cell_side_angstrom": 10.849, "positions_angstrom": {"Ga": [[10.729, 4.033, 2.971], [3.752, 7.198, 2.579], [7.424, 1.143, 4.879], [7.49, 6.299, 0.602], [3.82, 6.118, 6.951], [0.725, 8.602, 5.371]], "Ge": [[2.621, 4.544, 1.339], [5.726, 2.126, 10.652], [1.557, 9.224, 2.617], [3.138, 1.599, 8.634], [6.633, 5.267, 8.924]], "O": [[8.964, 8.705, 2.241], [7.057, 10.739, 8.869], [8.999, 2.158, 5.202], [0.566, 4.564, 9.062], [1.537, 1.413, 5.373], [9.309, 3.807, 1.606], [5.15, 10.393, 5.035], [2.609, 7.23, 8.645], [1.621, 3.637, 3.773], [7.298, 7.063, 4.827], [8.997, 3.231, 7.825], [2.965, 5.147, 10.622], [4.58, 2.259, 9.334], [2.414, 9.507, 5.923], [1.48, 9.985, 8.55], [0.209, 3.418, 6.39], [7.807, 8.038, 10.62], [7.03, 8.898, 6.622], [9.713, 5.808, 6.995], [5.926, 5.869, 10.517], [4.063, 7.724, 0.816], [0.835, 4.619, 1.396], [9.714, 7.834, 4.979], [9.509, 6.433, 1.308], [0.9, 10.646, 3.46], [8.968, 8.527, 8.135], [6.685, 1.638, 6.489], [5.175, 0.82, 0.919], [7.124, 6.687, 7.97], [0.436, 1.009, 0.998], [2.133, 5.413, 6.594], [9.877, 0.905, 8.087], [0.499, 7.976, 7.114], [7.338, 4.47, 5.508], [3.944, 2.47, 5.889], [2.197, 2.784, 7.717], [9.744, 5.101, 4.119], [10.578, 2.086, 3.087], [8.409, 0.355, 0.978], [8.191, 5.165, 10.091], [5.579, 3.549, 3.947], [6.624, 1.172, 3.222], [8.55, 10.649, 4.23], [5.981, 9.252, 2.068], [2.531, 10.749, 1.477], [10.09, 2.846, 10.196], [6.498, 3.709, 8.098], [3.437, 5.439, 2.593], [0.897, 8.798, 1.02], [7.379, 2.227, 10.143], [5.656, 3.342, 1.064], [3.344, 9.977, 10.095], [3.034, 2.821, 1.563], [10.286, 9.868, 10.068], [1.722, 1.491, 9.679], [4.981, 7.158, 3.927], [4.838, 5.18, 5.728], [1.042, 7.914, 3.677], [4.73, 5.515, 8.426], [10.661, 6.803, 9.894], [3.743, 0.292, 7.557], [4.259, 7.881, 6.639], [3.305, 8.957, 2.875], [3.517, 1.2, 3.534], [10.556, 10.123, 5.984], [7.261, 6.054, 2.458], [5.048, 8.4, 9.133]], "Sn": [[0.164, 2.669, 8.387], [7.001, 8.765, 8.779], [5.596, 8.51, 5.3], [9.506, 1.923, 1.005], [10.46, 9.805, 7.98], [9.817, 8.24, 0.301], [5.692, 3.424, 6.252], [0.731, 6.262, 8.051], [8.5, 7.369, 6.522], [6.136, 5.476, 4.073], [7.858, 1.626, 8.288], [4.326, 9.784, 1.041], [3.355, 0.391, 5.45], [7.607, 10.262, 2.459], [9.239, 4.094, 5.977], [10.454, 0.819, 4.759], [10.155, 4.886, 10.722], [3.262, 9.142, 8.038], [4.986, 2.226, 2.578], [1.731, 1.557, 2.539], [2.097, 3.451, 5.727], [9.011, 6.932, 3.324], [4.105, 6.644, 9.982], [1.375, 10.523, 10.585]]}}, "structure_relaxed_by_dft": {"cubic_cell_side_angstrom": 10.834, "positions_angstrom": {"Ga": [[10.702, 4.014, 2.959], [3.727, 7.189, 2.591], [7.382, 1.112, 4.886], [7.485, 6.286, 0.614], [3.803, 6.125, 6.946], [0.733, 8.584, 5.352]], "Ge": [[2.621, 4.526, 1.335], [5.735, 2.125, 10.641], [1.555, 9.212, 2.611], [3.144, 1.604, 8.619], [6.632, 5.26, 8.918]], "O": [[8.946, 8.685, 2.245], [7.055, 10.735, 8.854], [8.959, 2.146, 5.213], [0.572, 4.561, 9.045], [1.533, 1.413, 5.362], [9.281, 3.791, 1.591], [5.174, 10.403, 5.027], [2.617, 7.212, 8.624], [1.625, 3.634, 3.753], [7.299, 7.048, 4.822], [8.988, 3.246, 7.816], [2.966, 5.131, 10.602], [4.595, 2.254, 9.313], [2.421, 9.491, 5.902], [1.481, 9.958, 8.547], [0.209, 3.407, 6.369], [7.798, 8.032, 10.608], [7.026, 8.901, 6.611], [9.706, 5.804, 6.975], [5.921, 5.867, 10.515], [4.01, 7.72, 0.816], [0.832, 4.623, 1.389], [9.71, 7.828, 4.969], [9.506, 6.422, 1.312], [0.88, 10.623, 3.459], [8.961, 8.518, 8.128], [6.66, 1.628, 6.502], [5.175, 0.81, 0.911], [7.121, 6.681, 7.957], [0.421, 1.03, 0.993], [2.115, 5.418, 6.566], [9.869, 0.913, 8.062], [0.506, 7.974, 7.106], [7.32, 4.471, 5.518], [3.942, 2.463, 5.876], [2.212, 2.802, 7.704], [9.723, 5.09, 4.109], [10.546, 2.078, 3.103], [8.407, 0.31, 0.976], [8.188, 5.153, 10.07], [5.573, 3.538, 3.941], [6.62, 1.17, 3.203], [8.528, 10.611, 4.24], [5.961, 9.229, 2.07], [2.516, 10.733, 1.477], [10.082, 2.845, 10.166], [6.488, 3.687, 8.105], [3.456, 5.415, 2.591], [0.891, 8.784, 1.01], [7.409, 2.211, 10.163], [5.646, 3.345, 1.064], [3.344, 9.996, 10.076], [3.02, 2.799, 1.548], [10.259, 9.873, 10.052], [1.708, 1.488, 9.643], [4.968, 7.148, 3.937], [4.816, 5.169, 5.721], [1.055, 7.872, 3.658], [4.736, 5.507, 8.413], [10.648, 6.804, 9.876], [3.741, 0.291, 7.539], [4.276, 7.89, 6.64], [3.308, 8.961, 2.893], [3.508, 1.185, 3.523], [10.545, 10.112, 5.977], [7.253, 6.031, 2.467], [5.047, 8.399, 9.143]], "Sn": [[0.175, 2.67, 8.367], [6.994, 8.759, 8.769], [5.598, 8.513, 5.285], [9.453, 1.915, 0.96], [10.449, 9.797, 7.968], [9.803, 8.238, 0.298], [5.679, 3.42, 6.255], [0.727, 6.257, 8.036], [8.494, 7.365, 6.516], [6.121, 5.465, 4.078], [7.851, 1.644, 8.278], [4.315, 9.771, 1.035], [3.353, 0.392, 5.435], [7.588, 10.234, 2.465], [9.222, 4.086, 5.965], [10.426, 0.822, 4.762], [10.145, 4.882, 10.704], [3.267, 9.133, 8.036], [4.974, 2.22, 2.574], [1.714, 1.555, 2.546], [2.097, 3.454, 5.708], [9.001, 6.916, 3.325], [4.104, 6.627, 9.976], [1.362, 10.522, 10.573]]}}, "run_times": ["melt and quench on the learned potential PET-MAD-S 1.6, 6 runs (97 to 102 atoms): 2,132 to 3,638 s each on 16 vCPUs (AMD EPYC, Intel Xeon).", "r²SCAN response to a field in our DFT code, 4 runs (97 to 102 atoms): 27 to 30 s each on one H100."]}